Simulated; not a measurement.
{"formula": "CsAg5Te3", "space_group": "P4_2/mnm", "property": "the gap and the moments in a hybrid functional", "method": {"name": "a hybrid functional, starting from the crystal as relaxed in r²SCAN+rVV10", "program": "dft", "settings": {"hybrid": "PBE0"}, "run_in": "PBE0", "as_run": ["The DFT code calculated the crystal as relaxed in r²SCAN+rVV10, with no atom moved, in PBE0, which has 25% exact exchange at every range, with the rest of exchange and correlation from PBE."], "in_general": "Bands and any moments are made self-consistent in the hybrid from the ground state's magnetic order, with atoms held and without spin–orbit coupling. The less a crystal screens, the more exact exchange it needs. In our tests against 125 nonmagnetic solids' measured gaps, HSE06 was mostly nearer where PBE0 gave under 5 eV, which averaged 0.5 too wide. PBE0 was nearer above. Beyond 6.5 eV both fell short. The DFT code gives the levels and the moments, and our own scripts find the band edges among them.", "caveats": ["Spin–orbit coupling, which is left out, may narrow this gap. In our tests on 257 tellurides, pooled over methods from PBE and r²SCAN to hybrids and G₀W₀, it took 0.2 eV off the gap in the median, and up to 0.6."]}, "notes": ["The DFT code calculated the crystal as relaxed in r²SCAN+rVV10, with no atom moved, in PBE0, which has 25% exact exchange at every range, with the rest of exchange and correlation from PBE."], "values": {"band_gap_by_PBE0_in_eV": 1.15}, "structure": {"cell": {"a": 14.619, "c": 4.547}, "sites": [["Cs", "4f", 0.1114, 0.1114, 0], ["Ag", "4g", 0.1802, 0.8198, 0], ["Ag", "8i", 0.0143, 0.3977, 0], ["Ag", "8i", 0.211, 0.415, 0], ["Te", "4f", 0.3998, 0.3998, 0], ["Te", "8i", 0.1765, 0.6146, 0]], "relaxed_in": "r²SCAN+rVV10", "starting_structure": "a measured one from the Crystallography Open Database"}, "notes_on_the_results": {"notes": ["Band gap (PBE0): 1.15 eV, direct, at Γ. Spin–orbit coupling, which is left out, may narrow this gap. In our tests on 257 tellurides, pooled over methods from PBE and r²SCAN to hybrids and G₀W₀, it took 0.2 eV off the gap in the median, and up to 0.6. r²SCAN+rVV10's own gap is 0.17 eV, and direct."]}, "run_times": {"this_calculation": ["PBE0 single point (36 atoms, 6 k-points): 59 s on 32 vCPUs (AMD EPYC).", "PBE0 single point with band energies, 2 runs (36 atoms, 6 k-points): 49 s (bands at 2 k-points) and 98 s (bands at 3 k-points) on 32 vCPUs.", "Together these used 1.8 vCPU-hours."]}}